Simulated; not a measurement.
{"formula": "CaAl2Ge2", "space_group": "P6_3/mmc", "property": "relaxed structure and formation energy", "method": {"name": "r²SCAN", "program": "dft", "known_error": "On alloys and other crystals with few anions or none in our tests, it missed measured formation enthalpies by 0.05 eV per atom and volumes by 1.5% on average. Its competing phases and elements may have used any of our builds. Put on one zero, their energies agreed within 0.13 meV per atom in nine of ten, but about one magnetic run in fifty ended in another state."}, "notes": ["A learned potential took the relaxation's first steps, and DFT finished it. No distortion of lower symmetry was looked for, except any that an order of spins or orbitals brings, so the crystal may be unstable against one.", "The hull is built from a list of measured and predicted phases of these elements, in the same method. Most of those were relaxed by a learned potential and then loosely by DFT, which in a few left the potential's cell as it was.", "The formation energy is relative to fcc Ca, fcc Al and diamond Ge."], "caution": "Some of these results are doubtful; see the notes after them.", "structure": {"cell": {"a": 4.165, "c": 14.432}, "sites": [["Ca", "2b", 0, 0, 0.25], ["Al", "4f", "1/3", "2/3", 0.0639], ["Ge", "4f", "1/3", "2/3", 0.6178]], "relaxed_in": "r²SCAN", "before_relaxation": {"source": "a calculated one from the Alexandria database", "space_group": "P6_3/mmc", "cell": {"a": 4.224, "c": 14.263}, "sites": [["Ca", "2b", 0, 0, 0.25], ["Al", "4f", "1/3", "2/3", 0.0657], ["Ge", "4f", "1/3", "2/3", 0.619]]}}, "values": {"formation_energy_eV_per_atom": -0.441, "energy_above_hull_meV_per_atom": 41, "cohesive_energy_eV_per_atom": 3.85, "band_gap_eV": 0.0, "states_at_fermi_level_per_eV_per_atom": 0.11, "unenhanced_sommerfeld_coefficient_mJ_per_K2_per_mol_of_atoms": 0.25, "density_g_per_cm3": 3.67, "volume_Å3_per_atom": 21.68, "magnetic_order": "none", "dimensions_of_bonding": 3, "is_polar": false, "nearest_neighbours_Å": {"Al–Ge": 2.53, "Ca–Ge": 3.07}, "neighbours": {"Ca": "6 Ge at 3.07 Å and 6 Al at 3.61 Å", "Al": "4 Ge (3 at 2.53 and 1 at 2.62 Å), 3 Al at 3.03 Å and 3 Ca at 3.61 Å", "Ge": "4 Al (3 at 2.53 and 1 at 2.62 Å) and 3 Ca at 3.07 Å"}, "shortest_distances_of_other_pairs_Å": {"Ge–Ge": 3.82}, "lowest_mixture_of_other_formulas": [{"formula": "Ca2Al2Ge3", "space_group": "C2/m", "share_of_atoms": 0.7, "formation_energy_eV_per_atom": -0.519, "structure_is_from": "Alexandria"}, {"formula": "Al", "share_of_atoms": 0.2}, {"formula": "Ge", "share_of_atoms": 0.1}], "energy_above_that_mixture_meV_per_atom": -77}, "measured": ["Measured on CaAl2Ge2 (P-3m1): volume 21.68 Å³/atom (293 K, diffraction)."], "notes_on_the_results": {"notes": ["The states at the Fermi level are averaged over about 0.1 eV. Its bands overlap so little that this average may be what gives it most of them, so they and the Sommerfeld coefficient are only rough.", "The crystal lies 41 meV per atom above another structure of this formula, a measured one (COD 8101147) in space group P-3m1. That structure has a formation energy of −0.481 eV per atom and 21.5 Å³ per atom, and is listed with 5 atoms in its primitive cell. On its own mesh of k-points, that structure's gap is zero in r²SCAN.", "No moments survive from a start with parallel spins.", "It has no gap, as the valence and conduction bands overlap, by at least 0.20 eV.", "Its bands, in r²SCAN, touch or overlap only slightly, and that functional can close a real gap."]}, "run_times": {"relaxation_and_ground_state": ["The learned potential PET-MAD, first guess at the structure, which DFT may not use (10 atoms): 13 s on 4 vCPUs (AMD EPYC).", "r²SCAN single point, 4 runs (10 atoms): from 9 s (243 k-points, light settings) to 16 s (576 k-points) on 4 vCPUs (AMD EPYC), summing to 49 s.", "r²SCAN relaxation, 2 runs (10 atoms): 7 s (243 k-points, 5 steps) and 8 s (576 k-points, 3 steps) on 16 vCPUs (AMD EPYC).", "r²SCAN single point with band energies, 2 runs (10 atoms, 300 k-points): 8 s (bands at 108 k-points) and 9 s (bands at 285 k-points) on 16 vCPUs (AMD EPYC).", "r²SCAN single point with band energies (10 atoms, 300 k-points, bands at 23 k-points): 12 s on 4 vCPUs (AMD EPYC).", "Together these used 13 vCPU-minutes."]}}